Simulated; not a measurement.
{"formula": "MgV2Br6", "space_group": "C2/m", "property": "orbital make-up of the electronic states", "method": {"name": "r²SCAN+U+rVV10 (U = 1 eV on V), with Löwdin's projections of the states", "program": "our DFT code", "known_error": "In our tests on eleven compounds of Cr to Ni, VASP's U, which acts on other orbitals than our DFT code's, gave the d states 1 to 9 points more of the valence edge, in one made the lowest empty state another band's, and moved the d states' centre up by up to 0.4 eV and the anion's p down by up to 0.6 in the five where those were compared, while another choice of orbitals often changes a share by 10 to 60% of itself."}, "notes": ["Our DFT code projects the states on free atoms' orbitals, made orthogonal by Löwdin's method, and our own script averages over energy, so counts and shares are approximate.", "A shell's centre is the mean energy of the middle 80% of its filled states, over all its element's atoms, and its marks are the means around their 10% and 90% points. Its count includes its share of the bonds, so a formally empty shell has one too.", "Energies are from the valence-band top, and states are counted down to −17 eV. A shell may have gaps between its marks, so its centre is a mean and needn't be a level. Weight in a distant band can pull a mark far out, and the centre too.", "The U lowers the filled states of the shell that it acts on and raises the empty ones, so these figures depend on its size.", "The shares of the highest filled and the lowest empty state are means over any states that are degenerate with them. Those within 0.3 eV can differ, since a flatter band nearby can outweigh that state.", "The rest of the states lies in shells that aren't named, such as most elements' outer s, or in no orbital, as between the atoms. Most metals' empty p shells aren't projected on, so their neighbours' counts and shares take in part of that weight.", "These states are calculated without spin–orbit coupling, which would split Br 4p.", "The remaining notes are on the crystal's structure and ground state.", "In our tests on five chlorides and bromides, the gap in r²SCAN with a U was up to 1.5 eV too narrow.", "r²SCAN+U+rVV10 can choose the wrong magnetic order, or give one to a crystal that really has none."], "caution": "The crystal's structure or ground state is in some doubt; see the notes after the results.", "structure": {"cell": {"a": 14.112, "b": 3.784, "c": 9.054, "beta": 105.44}, "sites": [["Mg", "2a", 0, 0, 0], ["V", "4i", 0.333, 0, 0.6659], ["Br", "4i", 0.0315, 0, 0.3038], ["Br", "4i", 0.3025, 0, 0.3646], ["Br", "4i", 0.3635, 0, 0.9678]], "relaxed_in": "r²SCAN+U+rVV10 (U = 1 eV on V)", "starting_structure": "a calculated one from the Alexandria database"}, "values": {"filled_shells": {"V 3d": {"electrons_per_atom": 3.7, "centre_eV": -0.86, "lower_mark_eV": -3.7, "upper_mark_eV": -0.1}, "Br 4p": {"electrons_per_atom": 5.5, "centre_eV": -3.19, "lower_mark_eV": -4.7, "upper_mark_eV": -2.1}}, "shares_within_0.3_eV_of_the_valence_band_top_percent": {"V 3d": 87, "Br 4p": 12, "the rest": 1}, "shares_within_0.3_eV_of_the_conduction_band_bottom_percent": {"V 3d": 81, "Br 4p": 14, "the rest": 5}, "shares_of_the_highest_filled_state_percent": {"V 3d": 82, "Br 4p": 18, "the rest": 1}, "shares_of_the_lowest_empty_state_percent": {"V 3d": 82, "Br 4p": 12, "the rest": 6}}, "ground_state": {"method": "r²SCAN+U+rVV10", "program": "our DFT code", "energy_above_hull_meV_per_atom": 0, "magnetic_order": "antiferromagnetic"}, "notes_on_the_results": {"notes": ["The remaining notes are on the crystal's structure and ground state.", "In its magnetic order, a distortion strains the crystal by up to 0.3% and shifts atoms by up to 0.02 Å, which is averaged out in the structure that is given."]}, "run_times": {"this_property": ["Our DFT code, r²SCAN+U+rVV10 single point with density of states (18 atoms, 48 k-points, 504-point k-mesh for the density of states, spin-polarised): 94 s on 16 vCPUs (AMD EPYC)."]}}